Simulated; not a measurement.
{"formula": "SnSe", "space_group": "Fm-3m", "property": "phonon spectrum", "method": {"name": "harmonic phonons by finite displacements in r²SCAN+rVV10", "program": "Our DFT code for the forces and phonopy 4.13 for the interpolation, with our own scripts for the force constants and sums", "known_error": "In our tests of r²SCAN, 11 of 136 crystals with a measured structure had an imaginary mode, and in 7 crystals whose lowest mode was at 20i to 73i cm⁻¹, VASP's lay within 9 cm⁻¹ of it."}, "notes": ["The force constants are from frozen waves at 8 distinct wavevectors, on a superlattice that is at least 16 Å across.", "The electrons are smeared by 0.15 eV, which weakens any anomaly that comes from the Fermi surface.", "The zone's boundary is listed only where a wave doubles the cell.", "The dispersion's lines are in the reciprocal axes of the conventional cell, and run from Γ up to the wave that doubles the primitive cell. A point with * is interpolated, which is least sure for the lowest branches, and can make a real mode imaginary.", "A negative frequency is an imaginary one.", "The values leave out spin–orbit coupling.", "The remaining notes are on the crystal's structure and ground state.", "A real form can lie above another if it is made at high pressure or temperature. DFT can also misrank two forms, as r²SCAN puts rutile above anatase, and hcp Co above bcc.", "The ground state's two gaps alone don't show whether spin–orbit coupling has inverted the bands."], "caution": "Some of these results are doubtful; see the notes after them.", "values": {"has_imaginary_modes": null, "highest_frequency_cm-1": 171, "optical_frequencies_at_gamma_cm-1": null, "frequencies_at_zone_boundary_cm-1": null, "dispersion_cm-1": null, "density_of_states": null, "mean_frequency_cm-1": null, "zero_point_energy_meV_per_atom": null, "vibrational_entropy_J_per_K_mol_atoms": null, "isochoric_heat_capacity_J_per_K_mol_atoms": null}, "structure": {"cell": {"a": 5.982}, "sites": [["Sn", "4a", 0, 0, 0], ["Se", "4b", 0.5, 0.5, 0.5]], "relaxed_in": "r²SCAN+rVV10", "starting_structure": "a calculated one from the Materials Project"}, "ground_state": {"method": "r²SCAN+rVV10", "program": "our DFT code", "energy_above_hull_meV_per_atom": 40, "magnetic_order": "none"}, "notes_on_the_results": {"notes": ["The imaginary modes weren't calculated again with more k-points, although too few can make one where the bands are steep.", "It isn't settled whether any mode is imaginary. The lowest calculated mode is 35i cm⁻¹ at Γ. It has 60% of its kinetic energy on Se and 40% on Sn. Se moves furthest.", "This metal's bands cross so steeply that the k-mesh of its ground state shows a gap. In our test on such a metal, KMo₃Se₃, a strongly imaginary mode vanished with three times the k-points along its chains, so only the highest frequency counts as a value.", "The sums over the modes don't count as values, since they need every mode to be real, which is in doubt. With every imaginary mode taken as a real one of the same size, the sums over the zone give a mean frequency of 87 cm⁻¹, a zero-point energy of 16.3 meV per atom, and at 298 K an entropy of 48.6 and a heat capacity of 24.5 J/(K·mol of atoms).", "It's calculated as a metal, without LO–TO splitting, so if the real crystal has a gap, the top of each band of modes may be too low.", "The remaining notes are on the crystal's structure and ground state.", "The crystal lies 40 meV per atom above another structure of this formula, one from the Materials Project in space group Pnma.", "The ground state's bands, in r²SCAN+rVV10, touch or overlap only slightly, and that functional can close a real gap."]}, "run_times": {"this_property": ["Our DFT code, r²SCAN+rVV10 single point (2 atoms, 16×16×16 k-mesh): 7 s on 4 vCPUs (AMD EPYC).", "Our DFT code, r²SCAN+rVV10 single point, 11 runs: from 19 s (4 atoms, 2,048 k-points) to 58 s (8 atoms, 1,024 k-points) on 16 vCPUs (AMD EPYC), summing to 7.3 min.", "phonopy, phonon spectrum and thermal properties from given force constants (2 atoms): 2 s on 4 vCPUs (AMD EPYC).", "phonopy, phonon density of states from given force constants (2 atoms): 2 s on 4 vCPUs (AMD EPYC).", "phonopy, phonon dispersion from given force constants (2 atoms): 2 s on 4 vCPUs (AMD EPYC).", "Together these used 2.0 vCPU-hours."]}}